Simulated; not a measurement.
{"series": "A film of tetragonal (P4mm) BaTiO₃ (001), 17 cation planes thick, at the polar bulk's lattice, between Pt(001) electrodes", "what_changes": "the film's endings", "about": "These values are gathered from the members' own records, and the series may have further members that aren't given here. A pair of members is compared in the methods that have both. The methods disagree on it if two put it in opposite orders, each by more than any stated margin, and it's otherwise too close to tell if one is within that margin. Signs are counted likewise. A percentage is null where the mean size is within the margin. Agreement between methods doesn't show that they're right.", "quantities": [{"quantity": "the electron barrier at the top electrode, with the polarisation pointing towards it, with HSE06's band edges, in eV", "methods_and_checks": ["Each is a shorted, periodic stack at 0 K, relaxed in r²SCAN+rVV10 in VASP from one domain, with interfaces that the learned potential PET-MAD proposed. The other methods are single points on that structure. The electrodes are strained onto the film, by amounts and in cells that can differ between members. An alloy is one ordered arrangement. A stack with an electrode of pure Fe, Co or Ni has collinear spin, and any other has no spin, even if it's magnetic. A barrier is the distance from the Fermi level to the film's band edge, extrapolated to its outermost cations along the straight line of the electrostatic potential at its middle's atoms, whose slope is the field. In a polar (001) fluorite that line is fitted with a tail from each face, which falls to 31% a plane, so its field is the one that the middle would have without the faces' distortions. The values with HSE06's edges are r²SCAN+rVV10's, moved by HSE06's shift of the edge in the film's bulk, so for one bulk their changes are r²SCAN+rVV10's own. These ideal interfaces miss our marks against measured ones, which are rough, oxidised and full of defects. Our 52 barriers with HSE06's edges are a mean of 0.6 eV (28%) off, counting three that we couldn't calculate as wholly wrong, and their changes between electrodes 0.47 eV (94%), with 71% of signs right. In GaN the Fermi level always came out too near the valence band, by up to 1.2 eV. In our own tests, HSE06 in the whole stack differed from its edges alone by a mean of 0.15 eV, and by up to 0.7 (25%). An electrode twice as thick moved two stacks' barriers by up to 0.07 eV (3%), and Quantum ESPRESSO matched VASP's PBEsol barriers to a mean of 0.01 eV (under 1%). Faces of nearly the same energy can have very different barriers, and the search can miss a lower one. Between HfO₂, Hf₀.₅Zr₀.₅O₂ and ZrO₂ on one electrode, beyond the usual shift between those films, 30% of the barriers differed by over 0.25 eV (14% of their mean), and the worst by 2.5 eV, which can reverse the change on switching. So such a difference may come from the face that was found, and not from the film or electrode."], "members": [{"member": "ending in BaO", "HSE06's edges on r²SCAN+rVV10's line-up": 1.45}, {"member": "ending in TiO₂", "note": "It has doubts on the k-mesh. "}]}, {"quantity": "the electron barrier at the top electrode, with the polarisation pointing towards it, in eV", "methods_and_checks": ["Each is a shorted, periodic stack at 0 K, relaxed in r²SCAN+rVV10 in VASP from one domain, with interfaces that the learned potential PET-MAD proposed. The other methods are single points on that structure. The electrodes are strained onto the film, by amounts and in cells that can differ between members. An alloy is one ordered arrangement. A stack with an electrode of pure Fe, Co or Ni has collinear spin, and any other has no spin, even if it's magnetic. A barrier is the distance from the Fermi level to the film's band edge, extrapolated to its outermost cations along the straight line of the electrostatic potential at its middle's atoms, whose slope is the field. In a polar (001) fluorite that line is fitted with a tail from each face, which falls to 31% a plane, so its field is the one that the middle would have without the faces' distortions. These ideal interfaces miss our marks against measured ones, which are rough, oxidised and full of defects. Our 52 barriers with HSE06's edges are a mean of 0.6 eV (28%) off, counting three that we couldn't calculate as wholly wrong, and their changes between electrodes 0.47 eV (94%), with 71% of signs right. In GaN the Fermi level always came out too near the valence band, by up to 1.2 eV. In our own tests, HSE06 in the whole stack differed from its edges alone by a mean of 0.15 eV, and by up to 0.7 (25%). An electrode twice as thick moved two stacks' barriers by up to 0.07 eV (3%), and Quantum ESPRESSO matched VASP's PBEsol barriers to a mean of 0.01 eV (under 1%). Faces of nearly the same energy can have very different barriers, and the search can miss a lower one. Between HfO₂, Hf₀.₅Zr₀.₅O₂ and ZrO₂ on one electrode, beyond the usual shift between those films, 30% of the barriers differed by over 0.25 eV (14% of their mean), and the worst by 2.5 eV, which can reverse the change on switching. So such a difference may come from the face that was found, and not from the film or electrode."], "members": [{"member": "ending in BaO", "r²SCAN+rVV10": 1.06, "PBEsol": 0.87, "LDA": 0.78, "RPBE": 0.9, "TASK": 1.27}, {"member": "ending in TiO₂", "note": "It has doubts on the k-mesh. ", "r²SCAN+rVV10": -0.29, "PBEsol": -0.3, "LDA": -0.29, "RPBE": -0.28, "TASK": -0.3}], "agreement": {"margin": 0.05, "all methods": {"on_each_member's_sign": {"agree": 2, "disagree": 0}, "on_each_pair's_order": {"agree": 1, "disagree": 0}}, "PBEsol against r²SCAN+rVV10": {"on_each_member's_sign": {"agree": 2, "disagree": 0}, "on_each_pair's_order": {"agree": 1, "disagree": 0}, "mean_absolute_difference_as_percent_of_the_mean_size": 14.8, "mean_absolute_difference_in_changes_between_members_as_percent_of_their_mean_size": 13.3}, "LDA against r²SCAN+rVV10": {"on_each_member's_sign": {"agree": 2, "disagree": 0}, "on_each_pair's_order": {"agree": 1, "disagree": 0}, "mean_difference": -0.14, "mean_absolute_difference_as_percent_of_the_mean_size": 20.7, "mean_absolute_difference_in_changes_between_members_as_percent_of_their_mean_size": 20.7}, "RPBE against r²SCAN+rVV10": {"on_each_member's_sign": {"agree": 2, "disagree": 0}, "on_each_pair's_order": {"agree": 1, "disagree": 0}, "mean_difference": -0.075, "mean_absolute_difference_as_percent_of_the_mean_size": 12.6, "mean_absolute_difference_in_changes_between_members_as_percent_of_their_mean_size": 12.6}, "TASK against r²SCAN+rVV10": {"on_each_member's_sign": {"agree": 2, "disagree": 0}, "on_each_pair's_order": {"agree": 1, "disagree": 0}, "mean_absolute_difference_as_percent_of_the_mean_size": 16.3, "mean_absolute_difference_in_changes_between_members_as_percent_of_their_mean_size": 16.3}}}, {"quantity": "the electron barrier at the top electrode, with the polarisation pointing away from it, with HSE06's band edges, in eV", "methods_and_checks": ["Each is a shorted, periodic stack at 0 K, relaxed in r²SCAN+rVV10 in VASP from one domain, with interfaces that the learned potential PET-MAD proposed. The other methods are single points on that structure. The electrodes are strained onto the film, by amounts and in cells that can differ between members. An alloy is one ordered arrangement. A stack with an electrode of pure Fe, Co or Ni has collinear spin, and any other has no spin, even if it's magnetic. A barrier is the distance from the Fermi level to the film's band edge, extrapolated to its outermost cations along the straight line of the electrostatic potential at its middle's atoms, whose slope is the field. In a polar (001) fluorite that line is fitted with a tail from each face, which falls to 31% a plane, so its field is the one that the middle would have without the faces' distortions. The values with HSE06's edges are r²SCAN+rVV10's, moved by HSE06's shift of the edge in the film's bulk, so for one bulk their changes are r²SCAN+rVV10's own. These ideal interfaces miss our marks against measured ones, which are rough, oxidised and full of defects. Our 52 barriers with HSE06's edges are a mean of 0.6 eV (28%) off, counting three that we couldn't calculate as wholly wrong, and their changes between electrodes 0.47 eV (94%), with 71% of signs right. In GaN the Fermi level always came out too near the valence band, by up to 1.2 eV. In our own tests, HSE06 in the whole stack differed from its edges alone by a mean of 0.15 eV, and by up to 0.7 (25%). An electrode twice as thick moved two stacks' barriers by up to 0.07 eV (3%), and Quantum ESPRESSO matched VASP's PBEsol barriers to a mean of 0.01 eV (under 1%). Faces of nearly the same energy can have very different barriers, and the search can miss a lower one. Between HfO₂, Hf₀.₅Zr₀.₅O₂ and ZrO₂ on one electrode, beyond the usual shift between those films, 30% of the barriers differed by over 0.25 eV (14% of their mean), and the worst by 2.5 eV, which can reverse the change on switching. So such a difference may come from the face that was found, and not from the film or electrode."], "members": [{"member": "ending in BaO", "HSE06's edges on r²SCAN+rVV10's line-up": 0.99}, {"member": "ending in TiO₂", "note": "It has doubts on the k-mesh. ", "HSE06's edges on r²SCAN+rVV10's line-up": 0.71}]}, {"quantity": "the electron barrier at the top electrode, with the polarisation pointing away from it, in eV", "methods_and_checks": ["Each is a shorted, periodic stack at 0 K, relaxed in r²SCAN+rVV10 in VASP from one domain, with interfaces that the learned potential PET-MAD proposed. The other methods are single points on that structure. The electrodes are strained onto the film, by amounts and in cells that can differ between members. An alloy is one ordered arrangement. A stack with an electrode of pure Fe, Co or Ni has collinear spin, and any other has no spin, even if it's magnetic. A barrier is the distance from the Fermi level to the film's band edge, extrapolated to its outermost cations along the straight line of the electrostatic potential at its middle's atoms, whose slope is the field. In a polar (001) fluorite that line is fitted with a tail from each face, which falls to 31% a plane, so its field is the one that the middle would have without the faces' distortions. These ideal interfaces miss our marks against measured ones, which are rough, oxidised and full of defects. Our 52 barriers with HSE06's edges are a mean of 0.6 eV (28%) off, counting three that we couldn't calculate as wholly wrong, and their changes between electrodes 0.47 eV (94%), with 71% of signs right. In GaN the Fermi level always came out too near the valence band, by up to 1.2 eV. In our own tests, HSE06 in the whole stack differed from its edges alone by a mean of 0.15 eV, and by up to 0.7 (25%). An electrode twice as thick moved two stacks' barriers by up to 0.07 eV (3%), and Quantum ESPRESSO matched VASP's PBEsol barriers to a mean of 0.01 eV (under 1%). Faces of nearly the same energy can have very different barriers, and the search can miss a lower one. Between HfO₂, Hf₀.₅Zr₀.₅O₂ and ZrO₂ on one electrode, beyond the usual shift between those films, 30% of the barriers differed by over 0.25 eV (14% of their mean), and the worst by 2.5 eV, which can reverse the change on switching. So such a difference may come from the face that was found, and not from the film or electrode."], "members": [{"member": "ending in BaO", "r²SCAN+rVV10": 0.6, "PBEsol": 0.47, "LDA": 0.42, "RPBE": 0.51, "TASK": 0.76}, {"member": "ending in TiO₂", "note": "It has doubts on the k-mesh. ", "r²SCAN+rVV10": 0.31, "PBEsol": 0.23, "LDA": 0.21, "RPBE": 0.25, "TASK": 0.44}], "agreement": {"margin": 0.05, "all methods": {"on_each_member's_sign": {"agree": 2, "disagree": 0}, "on_each_pair's_order": {"agree": 1, "disagree": 0}}, "PBEsol against r²SCAN+rVV10": {"on_each_member's_sign": {"agree": 2, "disagree": 0}, "on_each_pair's_order": {"agree": 1, "disagree": 0}, "mean_difference": -0.105, "mean_absolute_difference_as_percent_of_the_mean_size": 23.1, "mean_absolute_difference_in_changes_between_members_as_percent_of_their_mean_size": 17.2}, "LDA against r²SCAN+rVV10": {"on_each_member's_sign": {"agree": 2, "disagree": 0}, "on_each_pair's_order": {"agree": 1, "disagree": 0}, "mean_difference": -0.14, "mean_absolute_difference_as_percent_of_the_mean_size": 30.8, "mean_absolute_difference_in_changes_between_members_as_percent_of_their_mean_size": 27.6}, "RPBE against r²SCAN+rVV10": {"on_each_member's_sign": {"agree": 2, "disagree": 0}, "on_each_pair's_order": {"agree": 1, "disagree": 0}, "mean_difference": -0.075, "mean_absolute_difference_as_percent_of_the_mean_size": 16.5, "mean_absolute_difference_in_changes_between_members_as_percent_of_their_mean_size": 10.3}, "TASK against r²SCAN+rVV10": {"on_each_member's_sign": {"agree": 2, "disagree": 0}, "on_each_pair's_order": {"agree": 1, "disagree": 0}, "mean_difference": 0.145, "mean_absolute_difference_as_percent_of_the_mean_size": 31.9, "mean_absolute_difference_in_changes_between_members_as_percent_of_their_mean_size": 10.3}}}, {"quantity": "the upward polarisation in the film's middle, as a share of the bulk's at the same strain, after relaxing from the upward state", "methods_and_checks": ["Each is a shorted, periodic stack at 0 K, relaxed in r²SCAN+rVV10 in VASP from one domain, with interfaces that the learned potential PET-MAD proposed. The other methods are single points on that structure. The electrodes are strained onto the film, by amounts and in cells that can differ between members. An alloy is one ordered arrangement. A stack with an electrode of pure Fe, Co or Ni has collinear spin, and any other has no spin, even if it's magnetic. The barriers' changes on switching also miss our mark. Eight are a mean of 0.7 eV (130%) from measured ones, which is worse than guessing no change. SrRuO₃'s screening length on BaTiO₃ is 2.1 and 3.4 times two measured ones. An electrode twice as thick moved two stacks' changes by 0.05 eV (14 and 10%). Faces of nearly the same energy can have very different barriers, and the search can miss a lower one. Between HfO₂, Hf₀.₅Zr₀.₅O₂ and ZrO₂ on one electrode, beyond the usual shift between those films, 30% of the barriers differed by over 0.25 eV (14% of their mean), and the worst by 2.5 eV, which can reverse the change on switching. So such a difference may come from the face that was found, and not from the film or electrode."], "members": [{"member": "ending in BaO", "r²SCAN+rVV10": 1.11}, {"member": "ending in TiO₂", "note": "It has doubts on the k-mesh. ", "r²SCAN+rVV10": 0.76}]}, {"quantity": "the top electrode's electron barrier with the polarisation pointing away from it, less that with it pointing towards it, in eV", "methods_and_checks": ["Each is a shorted, periodic stack at 0 K, relaxed in r²SCAN+rVV10 in VASP from one domain, with interfaces that the learned potential PET-MAD proposed. The other methods are single points on that structure. The electrodes are strained onto the film, by amounts and in cells that can differ between members. An alloy is one ordered arrangement. A stack with an electrode of pure Fe, Co or Ni has collinear spin, and any other has no spin, even if it's magnetic. A barrier is the distance from the Fermi level to the film's band edge, extrapolated to its outermost cations along the straight line of the electrostatic potential at its middle's atoms, whose slope is the field. In a polar (001) fluorite that line is fitted with a tail from each face, which falls to 31% a plane, so its field is the one that the middle would have without the faces' distortions. A cubic electrode on a perovskite starts from one registry in both polarities, and otherwise each polarity has its own lowest interfaces. A change in their bonding can outweigh the imperfect screening, and reverse the sign. The barriers' changes on switching also miss our mark. Eight are a mean of 0.7 eV (130%) from measured ones, which is worse than guessing no change. SrRuO₃'s screening length on BaTiO₃ is 2.1 and 3.4 times two measured ones. An electrode twice as thick moved two stacks' changes by 0.05 eV (14 and 10%). Faces of nearly the same energy can have very different barriers, and the search can miss a lower one. Between HfO₂, Hf₀.₅Zr₀.₅O₂ and ZrO₂ on one electrode, beyond the usual shift between those films, 30% of the barriers differed by over 0.25 eV (14% of their mean), and the worst by 2.5 eV, which can reverse the change on switching. So such a difference may come from the face that was found, and not from the film or electrode."]}, {"quantity": "the top electrode's effective screening length, in Å", "methods_and_checks": ["Each is a shorted, periodic stack at 0 K, relaxed in r²SCAN+rVV10 in VASP from one domain, with interfaces that the learned potential PET-MAD proposed. The other methods are single points on that structure. The electrodes are strained onto the film, by amounts and in cells that can differ between members. An alloy is one ordered arrangement. A stack with an electrode of pure Fe, Co or Ni has collinear spin, and any other has no spin, even if it's magnetic. A barrier is the distance from the Fermi level to the film's band edge, extrapolated to its outermost cations along the straight line of the electrostatic potential at its middle's atoms, whose slope is the field. In a polar (001) fluorite that line is fitted with a tail from each face, which falls to 31% a plane, so its field is the one that the middle would have without the faces' distortions. The effective screening length is ε₀ times the barrier's change on switching, over the displacement field's. A cubic electrode on a perovskite starts from one registry in both polarities, and otherwise each polarity has its own lowest interfaces. A change in their bonding can outweigh the imperfect screening, and reverse the sign. The barriers' changes on switching also miss our mark. Eight are a mean of 0.7 eV (130%) from measured ones, which is worse than guessing no change. SrRuO₃'s screening length on BaTiO₃ is 2.1 and 3.4 times two measured ones. An electrode twice as thick moved two stacks' changes by 0.05 eV (14 and 10%). Faces of nearly the same energy can have very different barriers, and the search can miss a lower one. Between HfO₂, Hf₀.₅Zr₀.₅O₂ and ZrO₂ on one electrode, beyond the usual shift between those films, 30% of the barriers differed by over 0.25 eV (14% of their mean), and the worst by 2.5 eV, which can reverse the change on switching. So such a difference may come from the face that was found, and not from the film or electrode."]}, {"quantity": "the field along the polarisation, in MV/cm", "methods_and_checks": ["Each is a shorted, periodic stack at 0 K, relaxed in r²SCAN+rVV10 in VASP from one domain, with interfaces that the learned potential PET-MAD proposed. The other methods are single points on that structure. The electrodes are strained onto the film, by amounts and in cells that can differ between members. An alloy is one ordered arrangement. A stack with an electrode of pure Fe, Co or Ni has collinear spin, and any other has no spin, even if it's magnetic. A barrier is the distance from the Fermi level to the film's band edge, extrapolated to its outermost cations along the straight line of the electrostatic potential at its middle's atoms, whose slope is the field. In a polar (001) fluorite that line is fitted with a tail from each face, which falls to 31% a plane, so its field is the one that the middle would have without the faces' distortions. A cubic electrode on a perovskite starts from one registry in both polarities, and otherwise each polarity has its own lowest interfaces. A change in their bonding can outweigh the imperfect screening, and reverse the sign. The barriers' changes on switching also miss our mark. Eight are a mean of 0.7 eV (130%) from measured ones, which is worse than guessing no change. SrRuO₃'s screening length on BaTiO₃ is 2.1 and 3.4 times two measured ones. An electrode twice as thick moved two stacks' changes by 0.05 eV (14 and 10%). Faces of nearly the same energy can have very different barriers, and the search can miss a lower one. Between HfO₂, Hf₀.₅Zr₀.₅O₂ and ZrO₂ on one electrode, beyond the usual shift between those films, 30% of the barriers differed by over 0.25 eV (14% of their mean), and the worst by 2.5 eV, which can reverse the change on switching. So such a difference may come from the face that was found, and not from the film or electrode."]}, {"quantity": "the electron barrier with the polarisation pointing away from the electrode, where HSE06 was also run in the whole stack, in eV", "methods_and_checks": ["Each is a shorted, periodic stack at 0 K, relaxed in r²SCAN+rVV10 in VASP from one domain, with interfaces that the learned potential PET-MAD proposed. The other methods are single points on that structure. The electrodes are strained onto the film, by amounts and in cells that can differ between members. An alloy is one ordered arrangement. A stack with an electrode of pure Fe, Co or Ni has collinear spin, and any other has no spin, even if it's magnetic. A barrier is the distance from the Fermi level to the film's band edge, extrapolated to its outermost cations along the straight line of the electrostatic potential at its middle's atoms, whose slope is the field. In a polar (001) fluorite that line is fitted with a tail from each face, which falls to 31% a plane, so its field is the one that the middle would have without the faces' distortions. The values with HSE06's edges are r²SCAN+rVV10's, moved by HSE06's shift of the edge in the film's bulk, so for one bulk their changes are r²SCAN+rVV10's own. These ideal interfaces miss our marks against measured ones, which are rough, oxidised and full of defects. Our 52 barriers with HSE06's edges are a mean of 0.6 eV (28%) off, counting three that we couldn't calculate as wholly wrong, and their changes between electrodes 0.47 eV (94%), with 71% of signs right. In GaN the Fermi level always came out too near the valence band, by up to 1.2 eV. In our own tests, HSE06 in the whole stack differed from its edges alone by a mean of 0.15 eV, and by up to 0.7 (25%). An electrode twice as thick moved two stacks' barriers by up to 0.07 eV (3%), and Quantum ESPRESSO matched VASP's PBEsol barriers to a mean of 0.01 eV (under 1%). Faces of nearly the same energy can have very different barriers, and the search can miss a lower one. Between HfO₂, Hf₀.₅Zr₀.₅O₂ and ZrO₂ on one electrode, beyond the usual shift between those films, 30% of the barriers differed by over 0.25 eV (14% of their mean), and the worst by 2.5 eV, which can reverse the change on switching. So such a difference may come from the face that was found, and not from the film or electrode."], "members": [{"member": "ending in BaO", "HSE06's edges on r²SCAN+rVV10's line-up": 0.99, "HSE06 in the whole stack": 1.16}, {"member": "ending in TiO₂", "note": "It has doubts on the k-mesh. ", "HSE06's edges on r²SCAN+rVV10's line-up": 0.71, "HSE06 in the whole stack": 0.75}], "agreement": {"margin": 0.05, "HSE06 in the whole stack against HSE06's edges on r²SCAN+rVV10's line-up": {"on_each_member's_sign": {"agree": 2, "disagree": 0}, "on_each_pair's_order": {"agree": 1, "disagree": 0}, "mean_difference": 0.105, "mean_absolute_difference_as_percent_of_the_mean_size": 12.4, "mean_absolute_difference_in_changes_between_members_as_percent_of_their_mean_size": 46.4}}}, {"quantity": "the electron barrier with the polarisation pointing towards the electrode, where HSE06 was also run in the whole stack, in eV", "methods_and_checks": ["Each is a shorted, periodic stack at 0 K, relaxed in r²SCAN+rVV10 in VASP from one domain, with interfaces that the learned potential PET-MAD proposed. The other methods are single points on that structure. The electrodes are strained onto the film, by amounts and in cells that can differ between members. An alloy is one ordered arrangement. A stack with an electrode of pure Fe, Co or Ni has collinear spin, and any other has no spin, even if it's magnetic. A barrier is the distance from the Fermi level to the film's band edge, extrapolated to its outermost cations along the straight line of the electrostatic potential at its middle's atoms, whose slope is the field. In a polar (001) fluorite that line is fitted with a tail from each face, which falls to 31% a plane, so its field is the one that the middle would have without the faces' distortions. The values with HSE06's edges are r²SCAN+rVV10's, moved by HSE06's shift of the edge in the film's bulk, so for one bulk their changes are r²SCAN+rVV10's own. These ideal interfaces miss our marks against measured ones, which are rough, oxidised and full of defects. Our 52 barriers with HSE06's edges are a mean of 0.6 eV (28%) off, counting three that we couldn't calculate as wholly wrong, and their changes between electrodes 0.47 eV (94%), with 71% of signs right. In GaN the Fermi level always came out too near the valence band, by up to 1.2 eV. In our own tests, HSE06 in the whole stack differed from its edges alone by a mean of 0.15 eV, and by up to 0.7 (25%). An electrode twice as thick moved two stacks' barriers by up to 0.07 eV (3%), and Quantum ESPRESSO matched VASP's PBEsol barriers to a mean of 0.01 eV (under 1%). Faces of nearly the same energy can have very different barriers, and the search can miss a lower one. Between HfO₂, Hf₀.₅Zr₀.₅O₂ and ZrO₂ on one electrode, beyond the usual shift between those films, 30% of the barriers differed by over 0.25 eV (14% of their mean), and the worst by 2.5 eV, which can reverse the change on switching. So such a difference may come from the face that was found, and not from the film or electrode."], "members": [{"member": "ending in BaO", "HSE06's edges on r²SCAN+rVV10's line-up": 1.45, "HSE06 in the whole stack": 1.64}, {"member": "ending in TiO₂", "note": "It has doubts on the k-mesh. ", "HSE06 in the whole stack": -0.2}]}]}